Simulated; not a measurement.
{"formula": "Ba2CuF7", "space_group": "C2/c", "property": "orbital make-up of the electronic states", "method": {"name": "r²SCAN, with Löwdin's projections of the states", "program": "our DFT code", "known_error": "In our tests on 61 crystals, our DFT code and VASP agreed within 0.05 eV on a centre and 1 point on a share nine times in ten, but another choice of orbitals often changes a share by 10 to 60% of itself, and typically moves a centre by 0.1 eV, or by 0.3 for an early metal's d and 0.7 for a metal's p."}, "notes": ["Our DFT code projects the states on free atoms' orbitals, made orthogonal by Löwdin's method, and our own script averages over energy, so counts and shares are approximate.", "A shell's centre is the mean energy of the middle 80% of its filled states, over all its element's atoms, and its marks are the means around their 10% and 90% points. Its count includes its share of the bonds, so a formally empty shell has one too.", "What a shell has below the lowest energy that is counted, as in the 2s bands of N, O and F, is left out, so its count can be short.", "Energies are from the valence-band top, and states are counted down to −12 eV, or −17 for Ba 5p. A shell may have gaps between its marks, so its centre is a mean and needn't be a level. Weight in a distant band can pull a mark far out, and the centre too.", "The shares of the highest filled and the lowest empty state are means over any states that are degenerate with them. Those within 0.3 eV can differ, since a flatter band nearby can outweigh that state.", "The rest of the states lies in shells that aren't named, such as most elements' outer s, or in no orbital, as between the atoms. Most metals' empty p shells aren't projected on, so their neighbours' counts and shares take in part of that weight.", "The empty d shell of Ba is projected on for the shares, and not for the counts.", "The d shell of Ba is wide enough to take in part of the neighbours' states, so its weight in the filled states can be too high.", "These states are calculated without spin–orbit coupling, which would split Ba 5p.", "The remaining notes are on the crystal's structure and ground state.", "In our tests on oxides and fluorides of Cu or Ag that is beyond divalent, the gap in r²SCAN was typically 45 to 65% narrower than HSE06's, which may itself be too wide."], "values": {"filled_shells": {"Ba 5p": {"electrons_per_atom": 5.9, "centre_eV": -9.15, "lower_mark_eV": -9.5, "upper_mark_eV": -7.9}, "Cu 3d": {"electrons_per_atom": 8.8, "centre_eV": -2.81, "lower_mark_eV": -5.4, "upper_mark_eV": -0.5}, "F 2p": {"electrons_per_atom": 5.7, "centre_eV": -2.08, "lower_mark_eV": -4.7, "upper_mark_eV": -0.7}}, "shares_within_0.3_eV_of_the_valence_band_top_percent": {"F 2p": 61, "Cu 3d": 36, "Ba 5d": 1, "the rest": 3}, "shares_within_0.3_eV_of_the_conduction_band_bottom_percent": {"F 2p": 49, "Cu 3d": 47, "Ba 5d": 1, "the rest": 3}, "shares_of_the_highest_filled_state_percent": {"F 2p": 65, "Cu 3d": 32, "the rest": 3}, "shares_of_the_lowest_empty_state_percent": {"F 2p": 48, "Cu 3d": 47, "Ba 5d": 1, "the rest": 4}}, "structure": {"cell": {"a": 12.308, "b": 8.178, "c": 8.421, "beta": 131.87}, "sites": [["Ba", "8f", 0.1698, 0.0886, 0.0845], ["Cu", "4e", 0, 0.3724, 0.25], ["F", "4e", 0, 0.1081, 0.25], ["F", "8f", 0.0814, 0.3783, 0.14], ["F", "8f", 0.1308, 0.1762, 0.7474], ["F", "8f", 0.1779, 0.3977, 0.4998]], "relaxed_in": "r²SCAN", "starting_structure": "a calculated one from the Alexandria database"}, "ground_state": {"method": "r²SCAN", "program": "our DFT code", "energy_above_hull_meV_per_atom": 121, "magnetic_order": "none"}, "notes_on_the_results": {"notes": ["The highest energy at which Ba 5p holds most of the states is −8.80 eV, and the next band begins 3.20 eV above that."]}, "run_times": {"this_property": ["Our DFT code, r²SCAN single point with density of states, 2 runs (20 atoms, 5×5×5 k-mesh, 10×10×10 k-mesh for the density of states): 62 to 64 s each on 16 vCPUs (AMD EPYC).", "Of these, the runs added for the analysis of the shells (methods run: r²SCAN) used 17 vCPU-minutes.", "Of these, the runs added for the analysis of the band edges (methods run: r²SCAN) used 17 vCPU-minutes.", "A calculation may also rest on runs that weren't added for it."]}}